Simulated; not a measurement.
{"formula": "PbMoO4", "space_group": "I4_1/a", "property": "relaxed structure and ground state", "method": {"name": "rVV10", "program": "VASP 6.6.1", "in_general": "The crystal is relaxed with density functional theory in VASP, a plane-wave PAW code, using rVV10, a nonlocal van der Waals functional, with spin. DFT starts from a learned potential's guess (PET-MAD or PET-OMat) where that lies near the starting structure, and from the starting structure too where the guess goes far. A few collinear magnetic orders are tried wherever a moment survives, and the relaxation keeps the starting symmetry unless such an order lowers it. All this is at 0 K, for perfectly ordered crystals, without zero-point energy, spin–orbit coupling or a Hubbard U. VASP gives the energies, forces and stresses, and our own optimiser moves the atoms and the cell, with the stress corrected for the finite cutoff.", "caveats": ["Spin–orbit coupling, which is left out, may narrow this gap. In our tests on 186 insulators with lead, pooled over methods from PBE and r²SCAN to hybrids and G₀W₀, it took 0.3 eV off the gap in the median, and up to 1.4."]}, "structure": {"origin_choice": 2, "cell": {"a": 5.499, "c": 12.199}, "sites": [["Pb", "4a", 0, 0.25, 0.125], ["Mo", "4b", 0, 0.25, 0.625], ["O", "16f", 0.1396, 0.0156, 0.7065]], "relaxed_in": "rVV10", "starting_structure": "a measured one from the Crystallography Open Database", "before_relaxation": {"space_group": "I4_1/a", "origin_choice": 2, "cell": {"a": 5.431, "c": 12.106}, "sites": [["Pb", "4a", 0, 0.25, 0.125], ["Mo", "4b", 0, 0.25, 0.625], ["O", "16f", 0.1366, 0.0148, 0.7061]]}}, "values": {"volume_Å3_per_atom": 15.37, "density_g_per_cm3": 6.61, "formation_energy_eV_per_atom": -2.017, "band_gap_eV": 2.61, "least_direct_gap_eV": 2.72, "magnetic_order": "none"}, "measured": ["Measured at an unlisted temperature: a = 5.431 Å and c = 12.106 Å (Leciejewicz, Zeitschrift für Kristallographie 121, 158, 1965; COD 9008105). The relaxed volume is 3.3% larger. In the measured cell, the relaxed fractional coordinates put every atom within 0.02 Å of its measured place."], "notes_on_the_results": {"notes": ["Relaxed PbMoO₄: space group I4_1/a, 12 atoms in the primitive cell, 15.37 Å³ per atom, 6.61 g/cm³", "Neighbours: Pb has 8 O (4 at 2.64 and 4 at 2.65 Å) [PbO₈ triangular dodecahedron]. Mo has 4 O at 1.80 Å [MoO₄ tetrahedron]. O has 1 Mo at 1.80 Å and 2 Pb at 2.64 and 2.65 Å. The shortest Pb–Mo distance is 3.89 Å.", "Formation energy: −2.017 eV per atom, from fcc Pb (space group Fm-3m), bcc Mo (space group Im-3m) and O₂ molecules.", "Magnetism: no moments survive from a start with parallel spins.", "Band gap (rVV10): 2.61 eV, indirect, from a point near k = (0.33, 0.39, 0) to a point near k = (0.48, 0.03, 0). The least direct gap is 2.72 eV, at a point near k = (0.46, 0.02, 0). Spin–orbit coupling, which is left out, may narrow this gap. In our tests on 186 insulators with lead, pooled over methods from PBE and r²SCAN to hybrids and G₀W₀, it took 0.3 eV off the gap in the median, and up to 1.4. Here k is in the reciprocal axes of the conventional cell."]}, "run_times": {"this_calculation": ["VASP, rVV10 single point (12 atoms, 32 k-points, spin-polarised, light settings): 67 s on 16 vCPUs (Intel Xeon).", "The learned potential PET-OMat, finite-difference Hessian to precondition DFT's relaxation, 2 runs (12 atoms): 10 s each on 4 vCPUs (AMD EPYC).", "VASP, rVV10 relaxation, 2 runs (12 atoms): 2.2 min (32 k-points, 4 steps) and 5.0 min (128 k-points, 3 steps) on 16 vCPUs.", "VASP, rVV10 single point with band energies (12 atoms, 75 k-points, bands at 86 k-points): 2.2 min on 16 vCPUs (AMD EPYC).", "Together these used 2.8 vCPU-hours."]}}